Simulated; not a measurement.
{"formula": "Tl2Zn3RuF12", "space_group": "R-3m", "property": "refractive index and optical absorption", "method": {"name": "r²SCAN by independent particles, moved to HSE06's gap, without excitons, local fields, phonons or spin–orbit coupling", "program": "dft", "known_error": "We have no test on magnets, and in our tests on 54 other crystals with direct gaps over 1.2 eV, it missed the refractive index measured below the gap by 3% on average."}, "notes": ["Spin–orbit coupling, which is left out, may change the gap and this spectrum.", "The onsets share the error of HSE06's gap. In our one test on a magnet of a 4d or 5d metal HSE06's gap was about 2 eV wider than the measured one, and in 44 magnetic insulators of 3d metals it missed by 0.7 eV on average.", "Coordinates of k are in the reciprocal axes of the conventional cell.", "The remaining notes are on the crystal's structure and ground state.", "The magnetic orders were compared without spin–orbit coupling, which is strong on Ru, and can change which is lowest.", "r²SCAN can choose the wrong magnetic order, or give one to a crystal that really has none."], "caution": "Some of these results are doubtful; see the notes after them.", "values": {"refractive_index_at_long_wavelengths": 1.63, "electronic_permittivity": 2.66, "refractive_index_at_589_nm": 1.66, "refractive_index_at_589_nm_by_polarisation": {"across c": 1.65, "along c": 1.67}, "birefringence_at_long_wavelengths": 0.012, "birefringence_at_589_nm": 0.018, "abbe_number": null, "onset_of_direct_absorption_at_1_per_μm_eV": 2.6, "onset_above_band_gap_eV": 0.04, "onset_of_direct_absorption_at_10_per_μm_eV": 5.08, "direct_absorption_at_589_nm_per_μm": 0, "efficiency_of_an_ideal_solar_cell_0.5_μm_thick_by_direct_absorption_percent": 1.6}, "structure": {"cell": {"a": 7.241, "c": 18.7}, "sites": [["Tl", "6c", 0, 0, 0.4054], ["Zn", "9d", 0.5, 0, 0.5], ["Ru", "3a", 0, 0, 0], ["F", "18h", 0.1289, 0.8711, 0.9442], ["F", "18h", 0.135, 0.865, 0.1896]], "relaxed_in": "r²SCAN", "starting_structure": "a calculated one from the Alexandria database"}, "ground_state": {"method": "r²SCAN", "program": "dft", "energy_above_hull_meV_per_atom": 45, "magnetic_order": "ferromagnetic", "kind_of_order_is_decided_in_this_method": false}, "notes_on_the_results": {"notes": ["Every transition is moved up by 1.81 eV, which makes the least direct gap 2.60 eV, as in HSE06. The band gap in HSE06 is 2.56 eV, and without phonons nothing is absorbed between the two.", "The transition across r²SCAN's least direct gap, at the zone-boundary point k = (0, 0, 1.5), is forbidden or nearly so: its Kane energy 2|p|²/m is under 0.01 eV. No transition at that point up to 3.0 eV higher has a mean Kane energy of 1 eV.", "Some polarisation reaches 1 per μm at 2.60 eV, but from 2.66 to 3.82 eV none does, and only at 4.24 eV do they all. By axis, it is first reached at 4.18 eV across c and 2.60 eV along c. In between, the strongest absorption falls back to 0.00 per μm, at 2.81 eV.", "Up to 10 eV, the mean ε₂, smoothed by 0.1 eV, has peaks of 0.54 at 5.1 eV, 3.9 at 8.5 eV and 2.9 at 9.9 eV.", "The mean index rises by 0.0361 from 656 to 486 nm, for an Abbe number of 18.1, which doesn't count, since the crystal absorbs at or near those wavelengths.", "Sunlight (AM1.5G) offers 5.6 mA/cm² above the band gap of 2.56 eV, of which a film 500 nm thick on a mirror, with no reflection at its front, absorbs 0.8. With only the radiative loss of a perfect absorber with that gap, a film's efficiency would be 1.6%. That is as uncertain as the absorption near the edge.", "The shift exceeds the gap that it corrects, so the strength of the absorption near the edge is uncertain. Where that absorption is strong, the index is uncertain too, even at long wavelengths. In a magnet one shift for all transitions is crude, and those within an ion's own shell, which colour many such crystals, are missing. With Tl, spin–orbit coupling could lower the edge by anything from almost nothing to about 1.2 eV, and no value from this spectrum is corrected for that. If p, d or f levels of Tl form a band edge, spin–orbit coupling mixes them, which can brighten a weak or forbidden transition, though not one that parity forbids, and can shrink the spread between polarisations.", "A weaker band lies below the main absorption, and the onset at 1 per μm may be either's.", "The remaining notes are on the crystal's structure and ground state.", "The magnetic order is undecided, since the lowest states are too close to rank with confidence. The spins lie 7.2 Å or more apart and hardly couple, so they would be paramagnetic at all but the lowest temperatures.", "The gap depends on the order: in r²SCAN and on the same k-points, another state, with opposed spins and no net moment, has a gap that is 0.06 eV wider.", "Without a U, the gap in r²SCAN of a compound with moments on an open d shell can be several times too narrow."]}, "run_times": {"this_property": ["HSE06 single point with band energies (18 atoms, 3×3×3 k-mesh, bands at 3 k-points, spin-polarised): 59 s on 16 vCPUs (Intel Xeon).", "r²SCAN single point with independent-particle optics (18 atoms, 150 k-points, 146 bands, k·p interpolation between the k-points, spin-polarised): 66 s on 16 vCPUs (Intel Xeon).", "r²SCAN single point with independent-particle optics (18 atoms, 150 k-points, 1 k-point for the optics, 29 empty bands, spin-polarised): 38 s on 16 vCPUs (Intel Xeon).", "Together these used 43 vCPU-minutes."]}}